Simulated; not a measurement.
{"formula": "Li2TiOsO6", "space_group": "R3", "property": "altermagnetism and spin splitting", "method": {"name": "r²SCAN", "program": "dft", "known_error": "Its classing of a given order agreed with a second analysis for all 137 antiferromagnets in our tests, so it is as sure as the calculated order and structure."}, "notes": ["These values belong to the calculated collinear order, which may well not be the real one, and another order would have others.", "The values leave out spin–orbit coupling.", "The remaining notes are on the crystal's structure and ground state.", "Without a U, r²SCAN can turn an insulating oxide or halide with moments into a metal.", "The magnetic orders were compared without spin–orbit coupling, which is strong on Os, and can change which is lowest.", "r²SCAN can give a metal moments that are too large, or that the real one lacks, and can choose the wrong order."], "caution": "The crystal's structure or ground state is in some doubt; see the notes after the results.", "values": {"is_altermagnet": false, "largest_spin_moment_within_a_sphere_μB": 0.75}, "structure": {"cell": {"a": 5.04, "c": 13.353}, "sites": [["Li", "3a", 0, 0, 0], ["Li", "3a", 0, 0, 0.5002], ["Ti", "3a", 0, 0, 0.2174], ["Os", "3a", 0, 0, 0.714], ["O", "9b", 0.0008, 0.3816, 0.458], ["O", "9b", 0.0522, 0.7091, 0.2929]], "relaxed_in": "r²SCAN", "starting_structure": "a calculated one, made by putting other elements into a structure from the Materials Project or the Crystallography Open Database and relaxing it with the learned potential PET-OMat"}, "ground_state": {"method": "r²SCAN", "program": "dft", "energy_above_hull_meV_per_atom": 37, "magnetic_order": "antiferromagnetic", "kind_of_order_is_decided_in_this_method": false}, "notes_on_the_results": {"notes": ["In the calculated order, spins are opposed in 2/3 of the Os–Os pairs at 5.04 Å and in 1/3 at 5.32 Å. The real crystal's pattern can be another.", "It isn't an altermagnet, since a translation takes one spin's atoms to the other's, which makes the two spins' bands the same at every k-point. None of the orders that were searched is one.", "The remaining notes are on the crystal's structure and ground state.", "The magnetic order is undecided, since the states that were compared may fill their orbitals differently.", "In its magnetic order, a distortion shifts atoms by up to 0.01 Å, which is averaged out in the structure that is given."]}}